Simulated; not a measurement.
{"formula": "Y6In2Ga", "space_group": "P-62m", "property": "relaxed structure and formation energy", "method": {"name": "r²SCAN", "program": "dft", "known_error": "On alloys and other crystals with few anions or none in our tests, it missed measured formation enthalpies by 0.05 eV per atom and volumes by 1.5% on average. Its competing phases and elements may have used any of our builds. Put on one zero, their energies agreed within 0.13 meV per atom in nine of ten, but about one magnetic run in fifty ended in another state."}, "notes": ["The hull is built from a list of measured and predicted phases of these elements, in the same method. Most of those were relaxed by a learned potential and then loosely by DFT, which in a few left the potential's cell as it was.", "In our tests the cohesive energies of 22 transition metals missed by 0.4 eV per atom on average, and a compound carries its elements' errors in proportion.", "The states at the Fermi level are averaged over about 0.1 eV.", "A label such as Y1 counts that element's sites, in the structure's order.", "The formation energy is relative to hcp Y (ferromagnetic in r²SCAN, unlike the real metal; the moments lower that metal by about 40 meV per Y atom), tetragonal In and α-Ga.", "Our list of phases has no other structure of this formula, so none was compared.", "r²SCAN can give a metal moments that are too large, or that the real one lacks, and can choose the wrong order."], "values": {"formation_energy_eV_per_atom": -0.523, "energy_above_hull_meV_per_atom": 0, "cohesive_energy_eV_per_atom": 4.12, "band_gap_eV": 0.0, "states_at_fermi_level_per_eV_per_atom": 0.59, "unenhanced_sommerfeld_coefficient_mJ_per_K2_per_mol_of_atoms": 1.4, "density_g_per_cm3": 5.36, "volume_Å3_per_atom": 28.69, "magnetic_order": "ferromagnetic", "kind_of_order_is_decided_in_this_method": true, "net_moment_μB_per_formula_unit": 4.19, "dimensions_of_bonding": 3, "is_polar": false, "nearest_neighbours_Å": {"Y–Ga": 2.95, "Y–In": 3.25}, "neighbours": {"Y1": "2 Ga at 2.95 Å (89° apart), 2 In at 3.25 Å and 8 Y (2 at 3.62, 4 at 3.63 and 2 at 3.65 Å)", "Y2": "4 In at 3.31 Å, 1 Ga at 3.41 Å and 6 Y (2 at 3.62 and 4 at 3.63 Å)", "In": "9 Y (3 at 3.25 and 6 at 3.31 Å)", "Ga": "9 Y (6 at 2.95 and 3 at 3.41 Å)"}, "lowest_mixture_of_other_formulas": [{"formula": "Y2In", "space_group": "P6_3/mmc", "share_of_atoms": 0.5, "formation_energy_eV_per_atom": -0.495, "structure_is_from": "the Materials Project"}, {"formula": "Y5InGa2", "space_group": "I4/mcm", "share_of_atoms": 0.444, "formation_energy_eV_per_atom": -0.613, "structure_is_from": "Alexandria"}, {"formula": "Y", "share_of_atoms": 0.056}], "energy_above_that_mixture_meV_per_atom": -3}, "structure": {"cell": {"a": 8.49, "c": 4.136}, "sites": [["Y", "3f", 0.2482, 0, 0], ["Y", "3g", 0.5985, 0, 0.5], ["In", "2c", "1/3", "2/3", 0], ["Ga", "1b", 0, 0, 0.5]], "relaxed_in": "r²SCAN", "before_relaxation": {"source": "a calculated one from the Alexandria database", "space_group": "P-62m", "cell": {"a": 8.72, "c": 3.896}, "sites": [["Y", "3f", 0.2597, 0, 0], ["Y", "3g", 0.6078, 0, 0.5], ["In", "2c", "1/3", "2/3", 0], ["Ga", "1b", 0, 0, 0.5]]}}, "notes_on_the_results": {"notes": ["DFT reaches this structure both by itself and after a learned potential has taken the relaxation's first steps. No distortion of lower symmetry was looked for, except any that an order of spins or orbitals brings, so the crystal may be unstable against one."]}, "run_times": {"relaxation_and_ground_state": ["The learned potential PET-MAD, first guess at the structure, which DFT may not use (9 atoms): 15 s on 4 vCPUs (Intel Xeon).", "r²SCAN single point, 7 runs (9 atoms): from 16 s (250 k-points, light settings) to 66 s (432 k-points, spin-polarised) on 4 vCPUs (AMD EPYC), summing to 4.0 min.", "r²SCAN single point, 5 runs (spin-polarised): from 18 s (9 atoms, 250 k-points, light settings) to 46 s (18 atoms, 180 k-points) on 16 vCPUs (AMD EPYC), summing to 2.4 min.", "r²SCAN relaxation, 3 runs (spin-polarised, 5 steps): from 23 s (9 atoms, 225 k-points) to 83 s (18 atoms, 180 k-points) on 16 vCPUs (AMD EPYC), summing to 2.2 min.", "r²SCAN relaxation (9 atoms, 63 k-points, spin-polarised, 4 steps): 29 s on 4 vCPUs (AMD EPYC).", "r²SCAN single point with band energies (9 atoms, 432 k-points, bands at 98 k-points, spin-polarised): 25 s on 16 vCPUs (AMD EPYC).", "Together these used 1.7 vCPU-hours."]}}